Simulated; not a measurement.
{"formula": "Na2LiMnF6", "space_group": "P2_1/c", "property": "effective masses", "method": {"name": "r²SCAN+U without spin–orbit coupling or phonons, as the bare bands' conductivity masses, averaged over each edge's carriers at 300 K", "program": "The DFT code and BoltzTraP2 26.3.1"}, "notes": ["A carrier's mass is the harmonic mean over directions.", "The distance to the next band is the least at one k-point, among the states within 0.1 eV of the edge.", "A density-of-states mass is that of one band with both spins which would hold as many carriers.", "The moments are held in their order, which a real crystal may have lost at 300 K. Another order, even of nearly the same energy, can halve or double a heavy mass.", "Values are capped at 50 mₑ. A heavier mass is only rough, and the interpolation's noise can make it far too light.", "These masses can depend strongly on the U, and with the same U two codes differed by a quarter in one of our tests. Real carriers in such a crystal may hop as small polarons, which are left out.", "The remaining notes are on the crystal's structure and ground state.", "In our tests on five chlorides and bromides, the gap in r²SCAN with a U was up to 1.5 eV too narrow. We have tested no fluoride, whose gap may be several eV too narrow.", "r²SCAN+U can choose the wrong magnetic order, or give one to a crystal that really has none."], "caution": "Some of these results are doubtful; see the notes after them.", "values": {"electron_mass_mₑ": 29, "electron_masses_by_direction_mₑ": {"at 8° from c": 19, "along b": 32, "at 8° from the normal to the bc plane": "over 50"}, "electron_density_of_states_mass_mₑ": 15, "effective_density_of_conduction_states_at_300_K_per_cm3": 1.5e+21, "conduction_bottom_at": "Γ", "distance_to_the_next_conduction_band_of_its_spin_eV": 0.0, "distance_to_the_conduction_bottom_of_the_other_spin_eV": 2.05, "hole_mass_mₑ": 7.8, "hole_masses_by_direction_mₑ": {"along b": 5.0, "along a": 6.2, "normal to the ab plane": 46}, "hole_density_of_states_mass_mₑ": 4.7, "effective_density_of_valence_states_at_300_K_per_cm3": 2.6e+20, "valence_top_at": "Γ", "distance_to_the_next_valence_band_of_its_spin_eV": 0.0, "distance_to_the_valence_top_of_the_other_spin_eV": 2.43}, "structure": {"cell": {"a": 5.387, "b": 5.475, "c": 9.102, "beta": 124.03}, "sites": [["Na", "4e", 0.2196, 0.0551, 0.7407], ["Li", "2a", 0, 0, 0], ["Mn", "2d", 0.5, 0, 0.5], ["F", "4e", 0.1409, 0.213, 0.4486], ["F", "4e", 0.2618, 0.7202, 0.4451], ["F", "4e", 0.365, 0.0361, 0.2628]], "relaxed_in": "r²SCAN+U (U = 1.7 eV on Mn)", "starting_structure": "a calculated one from the Open Quantum Materials Database"}, "ground_state": {"method": "r²SCAN+U", "program": "dft", "energy_above_hull_meV_per_atom": 12, "magnetic_order": "ferromagnetic", "kind_of_order_is_decided_in_this_method": false}, "notes_on_the_results": {"notes": ["Electrons, whose edge lies at Γ: 18.6 mₑ at 8° from c, 32.3 along b and 55 at 8° from the normal to the bc plane, with a harmonic mean of 29.1. Their density-of-states mass, that of one band with both spins which would hold as many carriers as all their valleys do, is 15.0 mₑ. At the edge's own wavevector, the next band of its spin lies 0.17 eV higher. Among the states within 0.1 eV of the edge, that vertical distance falls to zero. The other spin's edge lies about 2.05 eV higher.", "The gap of these bands, 1.72 eV, is well under HSE06's, 3.58, but HSE06 can overstate the gaps of such compounds, so either may be the nearer.", "The remaining notes are on the crystal's structure and ground state.", "The magnetic order is undecided, since the lowest states are too close to rank with confidence.", "The gap depends on the order: in r²SCAN+U and on the same k-points, another state, with opposed spins and no net moment, has a gap that is 0.09 eV wider."], "on_the_method": {"known_error": "We have no test on magnets or on bands as narrow as its electrons' and holes', whose masses depend strongly on the functional and the U, and whose real carriers often hop as small polarons."}}, "run_times": {"this_property": ["r²SCAN+U single point with band energies, 5 runs (20 atoms, 192 k-points, spin-polarised): from 20 s (bands at 12 k-points) to 74 s (bands at 320 k-points) on 16 vCPUs, summing to 3.2 min.", "BoltzTraP2, band interpolation and Boltzmann transport (20 atoms, 4 bands, 297 irreducible k-points): 7 s on 4 vCPUs (Intel Xeon).", "Together these used 52 vCPU-minutes."]}}